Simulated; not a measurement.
{"formula": "LaRu", "space_group": "Pnma", "property": "relaxed structure and formation energy", "method": {"name": "r²SCAN", "program": "dft", "known_error": "On alloys and other crystals with few anions or none in our tests, it missed measured formation enthalpies by 0.05 eV per atom and volumes by 1.5% on average. Its competing phases and elements may have used any of our builds. Put on one zero, their energies agreed within 0.13 meV per atom in nine of ten, but about one magnetic run in fifty ended in another state."}, "notes": ["The hull is built from a list of measured and predicted phases of these elements, in the same method. Most of those were relaxed by a learned potential and then loosely by DFT, which in a few left the potential's cell as it was.", "In our tests the cohesive energies of 22 transition metals missed by 0.4 eV per atom on average, and a compound carries its elements' errors in proportion.", "The states at the Fermi level are averaged over about 0.1 eV.", "The formation energy is relative to double hcp La and hcp Ru."], "structure": {"cell": {"a": 8.571, "b": 4.453, "c": 5.374}, "sites": [["La", "4c", 0.1735, 0.25, 0.0551], ["Ru", "4c", 0.0244, 0.25, 0.5701]], "relaxed_in": "r²SCAN", "before_relaxation": {"source": "a calculated one from the Alexandria database", "space_group": "Pnma", "cell": {"a": 8.322, "b": 4.527, "c": 5.473}, "sites": [["La", "4c", 0.1753, 0.25, 0.072], ["Ru", "4c", 0.0245, 0.25, 0.5723]]}}, "values": {"formation_energy_eV_per_atom": -0.167, "energy_above_hull_meV_per_atom": 77, "cohesive_energy_eV_per_atom": 5.28, "band_gap_eV": 0.0, "states_at_fermi_level_per_eV_per_atom": 0.52, "unenhanced_sommerfeld_coefficient_mJ_per_K2_per_mol_of_atoms": 1.22, "density_g_per_cm3": 7.77, "volume_Å3_per_atom": 25.64, "magnetic_order": "none", "dimensions_of_bonding": 3, "is_polar": false, "nearest_neighbours_Å": {"Ru–Ru": 2.39, "La–Ru": 2.9}, "neighbours": {"La": "7 Ru at 2.90 to 3.45 Å and 6 La (4 at 3.73 and 2 at 3.76 Å)", "Ru": "2 Ru at 2.39 Å (138° apart) and 7 La at 2.90 to 3.45 Å"}, "lowest_mixture_of_other_formulas": [{"formula": "La2Ru", "space_group": "Pnma", "share_of_atoms": 0.75, "formation_energy_eV_per_atom": -0.319, "structure_is_from": "OQMD"}, {"formula": "Ru", "share_of_atoms": 0.25}], "energy_above_that_mixture_meV_per_atom": 73}, "notes_on_the_results": {"notes": ["DFT reaches this structure both by itself and after a learned potential has taken the relaxation's first steps. No distortion of lower symmetry was looked for, except any that an order of spins or orbitals brings, so the crystal may be unstable against one.", "The crystal lies 77 meV per atom above another structure of this formula, one from OQMD in space group P6_3/mmc. That structure has a formation energy of −0.244 eV per atom and 25.5 Å³ per atom, and is listed with 4 atoms in its primitive cell. On its own mesh of k-points, that structure's gap is zero in r²SCAN.", "No lower state came from starting with parallel or opposed spins."]}, "run_times": {"relaxation_and_ground_state": ["The learned potential PET-MAD, first guess at the structure, which DFT may not use (8 atoms): 12 s on 4 vCPUs (Intel Xeon).", "r²SCAN single point, 11 runs (8 atoms): from 7 s (150 k-points, light settings) to 31 s (150 k-points, spin-polarised, light settings) on 4 vCPUs (AMD EPYC), summing to 2.9 min.", "r²SCAN single point, 2 runs (16 atoms, 96 k-points, spin-polarised, light settings): 19 to 20 s each on 16 vCPUs.", "r²SCAN relaxation, 2 runs (8 atoms): 8 s (180 k-points, 3 steps) and 18 s (192 k-points, 8 steps) on 16 vCPUs (Intel Xeon).", "r²SCAN relaxation (8 atoms, 90 k-points, 6 steps): 12 s on 4 vCPUs (AMD EPYC).", "r²SCAN single point with band energies (8 atoms, 240 k-points, bands at 210 k-points): 11 s on 16 vCPUs (Intel Xeon).", "Together these used 33 vCPU-minutes."]}}